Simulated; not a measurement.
{"formula": "Ti5CuSn3", "space_group": "P6_3/mcm", "property": "Bader charges", "method": {"name": "r²SCAN, with Bader's analysis of the density", "program": "our DFT code", "known_error": "In our tests on over 100 crystals, our DFT code's and VASP's mean charges of an element differed by 0.01 e in the median, and by about 0.3 e at most, in perchlorates, where our DFT code's match a calculation with all the electrons."}, "notes": ["Sites are numbered by element in the order of the structure's list, and are given only where an element's atoms differ by 0.05 e or more.", "A Bader charge is not an oxidation state: in a salt it's usually smaller, and in an alloy it also counts how the atoms share the space.", "Our own script averages the atoms' charges, and gives any maximum of the density on a bond between two like atoms of a non-metal or metalloid to those atoms.", "Electrons between the atoms, as in an electride, count as an atom's unless the density has a maximum there.", "The values leave out spin–orbit coupling.", "The remaining notes are on the crystal's structure and ground state.", "r²SCAN can give a metal moments that are too large, or that the real one lacks, and can choose the wrong order."], "structure": {"cell": {"a": 8.164, "c": 5.563}, "sites": [["Ti", "4d", "1/3", "2/3", 0], ["Ti", "6g", 0.2671, 0, 0.25], ["Cu", "2b", 0, 0, 0], ["Sn", "6g", 0.6168, 0, 0.25]], "relaxed_in": "r²SCAN", "starting_structure": "a calculated one from the Materials Project"}, "values": {"mean_charges_e": {"Ti": 1.11, "Cu": -1.0, "Sn": -1.52}, "charges_of_unlike_sites_e": {"Ti1": 0.99, "Ti2": 1.2}, "mean_basin_volumes_Å3": {"Ti": 12.2, "Cu": 17.3, "Sn": 27.5}}, "ground_state": {"method": "r²SCAN", "program": "our DFT code", "energy_above_hull_meV_per_atom": 0, "magnetic_order": "ferromagnetic"}, "run_times": {"this_property": ["Our DFT code, r²SCAN single point with Bader charges (18 atoms, 360 k-points, spin-polarised): 1.8 min on 16 vCPUs (AMD EPYC)."]}}